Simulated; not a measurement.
{"formula": "Y6RuGa2", "space_group": "P-62m", "property": "optical response and colour of a metal", "method": {"name": "r²SCAN", "program": "dft", "known_error": "In our tests on 21 metals, its reflectance near 633 nm missed the measured one by 4 percentage points in the median, but by 19 to 28 in copper, TiN and AuAl₂, and in an earlier test by 38 in VN."}, "notes": ["The spectrum is that of independent particles, without local fields or spin–orbit coupling. The free electrons' damping isn't calculated, but taken as 0.1 eV. The transitions between bands are smeared by 0.1 eV, and their lifetimes, which would smooth peaks and dips, are left out.", "A reflectance is a flat surface's at normal incidence, and the colour is that of its mirror reflection in daylight. They and ε are means over polarisations. The film is free-standing and has that mean ε, and the sunlight is AM1.5G. The sphere is far smaller than the wavelength, and a value for a range is a mean over photon energy. The dip is the lowest clear local minimum from 390 to 750 nm, and its place is only rough.", "The lowest plasmon is taken as the first energy at which ε₁ rises through zero with an ε₂ under 2, or under 5 if that zero is sharp. The strongest peak of energy loss can lie far higher. Over 8 eV ε₁ often grazes zero, so the plasmon can be many eV wide, and another zero could have counted. Its energy hasn't been tested against measurement."], "structure": {"cell": {"a": 7.819, "c": 4.365}, "sites": [["Y", "3f", 0.4127, 0, 0], ["Y", "3g", 0.7512, 0, 0.5], ["Ru", "1a", 0, 0, 0], ["Ga", "2d", "1/3", "2/3", 0.5]], "relaxed_in": "r²SCAN", "starting_structure": "a calculated one from the Alexandria database"}, "values": {"unscreened_plasma_energy_of_free_electrons_eV": 2.0, "polarisation_of_plasmon_and_onset": "none, as they are those of the mean ε", "lowest_plasmon_eV": 12.92, "interband_onset_eV": null, "reflectance_percent": {"450 nm": 44, "550 nm": 43, "633 nm": 47, "650 nm": 47}, "permittivity_at_633_nm": {"ε1": 0.46, "ε2": 13}, "dip_in_reflectance": {"wavelength_nm": 560, "reflectance_percent": 43}, "interband_ε2": {"0.5 eV": 60, "0.75 eV": 42, "1 eV": 34, "1.25 eV": 29, "1.5 eV": 23, "2 eV": 13, "3 eV": 16, "5 eV": 7.5}, "colour_CIELAB": {"L*": 73, "a*": 0, "b*": -2, "C*": 3}, "sunlight_absorbed_by_an_opaque_piece_percent": 46, "daylight_through_a_10_nm_film_percent": 32, "width_of_hyperbolic_range_eV": 0.0, "absorption_of_a_small_sphere_in_water_um2_per_um3": {"400 to 700 nm": 16, "700 to 1350 nm": 6.1}, "mean_interband_ε2_from_800_to_2500_nm": 37}, "ground_state": {"method": "r²SCAN", "program": "dft", "energy_above_hull_meV_per_atom": 51, "magnetic_order": "none"}, "notes_on_the_results": {"notes": ["The free electrons' plasma energy is 2.00 eV (2.0 across c and 2.1 along c). The mean ε₁ first rises through zero at 0.25 eV, but with an ε₂ of 100 that is too damped to count as a plasmon. The lowest zero that is sharp, or has little loss, is the plasmon at 12.92 eV.", "Up to 8 eV, the mean ε₂ of the transitions between bands has local peaks of 17 at 2.5 eV and 7.6 at 4.9 eV. It is already over 1 at 0.3 eV, the lowest energy that is looked at, so no onset is given. A clear window, in which it stays under 1 just above the plasmon, is looked for only where the plasmon lies under 5 eV.", "At 633 nm, by axis, ε is −2.1 + 15i across c and 5.5 + 11i along c. Depending on the polarisation, it reflects 52% across c and 37% along c, a contrast of 14 points by the unrounded values.", "Between 0.5 and 5 eV, a small sphere of it in water absorbs with its most prominent peak at 4.26 eV, where its cross-section for each volume is 72 μm² per μm³ and ε is −1.8 + 4.9i for the polarisation that absorbs most. The sphere's plasmon needs ε₁ near −3.5 and a small ε₂.", "From 1.49 eV to 2.10 eV, ε₁ is negative for one polarisation and positive for another, and that is the widest of several such stretches. But to count as hyperbolic it has to be larger in size than ε₂ in both, and no such range is 0.05 eV wide. Within that stretch it comes nearest at 1.78 eV, where ε is −4.6 + 16i across c and 3.2 + 11i along c."]}, "run_times": {"this_property": ["r²SCAN single point with independent-particle optics (9 atoms, 360 k-points, 154 bands, k·p interpolation between the k-points): 91 s on 4 vCPUs (AMD EPYC)."]}}